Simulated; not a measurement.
{"title": "On β-Si₃N₄(0001) with 6.0 F and 6.0 NH per nm², Si(CH₃)₄ hands one CH₃ to one Si atom, and leaves with one of the surface's halogen atoms", "sort": "barrier of a ligand exchange", "process": "A model of a step in thermal atomic layer etching. Materials and reagents are varied systematically, so this pair needn't be a known or workable etch.", "equation": "F* + Si(CH₃)₄ → CH₃* + SiF(CH₃)₃", "notation": "A star marks what is bound to the surface. Each gas is the one written molecule, though some would condense or form dimers, as those of Al and Ga do strongly.", "surface": "β-Si₃N₄(0001) with 6.0 F and 6.0 NH per nm². The reacting atom is one of the top Si atoms, chosen for its bonds to F. It starts with 3 N and 1 F as neighbours, of which 1 F is terminal. Only paths that hand the ligand to that atom were searched.", "series": [{"series": "On fluorides and fluorinated surfaces, Si(CH₃)₄ hands one CH₃ to a metal atom, and leaves with one of the surface's halogen atoms", "what_changes": "the surface", "here": "β-Si₃N₄(0001) with 6.0 F and 6.0 NH per nm²"}, {"series": "On β-Si₃N₄(0001) with 6.0 F and 6.0 NH per nm², a reagent hands one CH₃ to one Si atom, and leaves with one of the surface's halogen atoms", "what_changes": "the reagent", "here": "Si(CH₃)₄"}, {"series": "On β-Si₃N₄(0001) with 6.0 F and 6.0 NH per nm², Si(CH₃)₃L hands one L to one Si atom, and leaves with one of the surface's halogen atoms", "what_changes": "the ligand L", "here": "CH₃"}, {"series": "On β-Si₃N₄(0001) with 6.0 F and 6.0 NH per nm², SiL₄ hands one L to one Si atom, and leaves with one of the surface's halogen atoms", "what_changes": "the ligand L", "here": "CH₃"}], "method": {"slab": "The slab was cut from the bulk crystal, with five atomic planes. Its lowest layers are held at the bulk's places, and their cut bonds are capped with H. Its top was annealed with the learned potential PET-MAD-S 1.6, and r²SCAN+rVV10 then chose among several forms. For this record DFT relaxed all but the 60 held atoms of the slab's 141 (Si₄₅N₆₀H₂₇F₉), in a periodic cell of 13.16 by 13.16 Å at 120° (1.50 nm²) that is 27.5 Å high.", "dft": "Plane-wave PAW DFT, with a cutoff of 570 eV (around which the plane waves fade out), the Γ point alone, Gaussian smearing of 0.02 eV and a dipole correction. Each gas is one molecule in a box, at the same cutoff. Structures were converged on r²SCAN+rVV10's own forces, to 0.03 eV/Å unless a doubt says otherwise, by our optimiser, in which a learned potential only chooses the next point. Each energy is then a single point with a search for lower electronic states, magnetic ones included. The values in HSE06-D3(BJ), rev-vdW-DF2, RPBE and ωB97M-V are such single points on r²SCAN+rVV10's structures, and not those methods' own minima or saddles. RPBE has no dispersion term, so can put a state that dispersion binds, as it does a large adsorbed molecule, far too high.", "search": "Paths were searched with the potential PET-MAD (PET-MAD-S 1.6, learned from r²SCAN without spin), with D3(BJ) added. From 4 choices of reacting atoms it relaxed 224 poses with the bonds half made, tried to climb from 32 of them to saddles, and drove the bonds from 20 other starts, and found 34 paths, repeats included. 4 of the lowest paths were then tried in DFT. The record gives one that runs downhill from the gas if there is one, and otherwise the lowest, preferring those without side reactions. Each saddle has a negative curvature in DFT, and was followed down on both sides. A lower path, or another reaction altogether, may exist. Any barrier between the gas and the path's start wasn't searched for in DFT. Where a path's products lie above its saddle, it was ranked mostly by their energy in the potential. The potential also searched for deeper bound states, from about 30 starts in which the ligand had already passed. By the potential, none was deep enough for its rise to the products to exceed the path's largest.", "clusters": "A value “on a cluster” is the slab's in ωB97M-V, plus the named method's less ωB97M-V's on C4H18FN3Si2, which is cut from each structure around the reacting atoms, with H on its 5 cut bonds. A gas is its own cluster. Those runs are the DFT code's, all-electron and scalar-relativistic, with the functionals in x2c-TZVPPall with added diffuse functions, and with no counterpoise correction. CCSD(T) is on restricted Hartree–Fock orbitals, with a frozen core and frozen natural orbitals, in x2c-TZVPPall, and MP2 adds the step to x2c-QZVPPall with diffuse functions, without extrapolating. Whatever the cluster leaves out, such as most of a molecule's binding by dispersion, stays the hybrid's. As a test of the cut, the change from r²SCAN+rVV10 to ωB97M-V in the barrier differs by 0.06 eV between cluster and slab, or 2% of that value.", "zero_point_terms": "They are harmonic, from the vibrations of 13 atoms at and around the reacting bonds, with all the others held. None is given for a value whose free molecule isn't wholly among those atoms.", "warnings": "The optimiser's points go through the program's interface for dynamics, which can warn of a trajectory's energy whenever the search jumps to an unrelated structure. A real change of electronic state at a given structure shows against its single point, and is then listed as a doubt."}, "known_errors": ["This sort missed our check against the temperatures at which chlorosilanes begin to exchange Cl for F on fluoride powders, which tests only an order. Over 14 cases, the path's highest point over the free reagent in r²SCAN+rVV10 put 16 of 22 like pairs (73%) in the measured order, where the mark was 75% and chance gives 50%. No other reagent or sort of surface was tested. Si(CH₃)₄, which doesn't react, lay above SiCl₄ on 5 of the 5 fluorides that have both values, where the mark was 5 of 6. No single step's measured barrier was found.", "A search with twice the effort and another seed led DFT to a highest saddle or a product over 0.1 eV lower in 8 of 28 repeated cases (by up to 1.19 eV), and to another sort of outcome in 3. On bare oxides alone, it found a lower one in 4 of 7. A finer k-mesh changed 14 cases' energies by 0.003 eV on average (0.4% of their mean size), and by at most 0.01.", "Molecules and crystals passed our check of the changes between like cases, against measured or tabulated enthalpies, which include the vibrations that these energies lack. r²SCAN+rVV10's mean errors, with their shares of the enthalpies' mean size, were 0.17 eV (5%) for 19 sublimations of halides, 0.10 eV (9%) for 13 gaseous dimers and adducts, 0.31 eV (33%) for 9 gas reactions that each exchange two to four F for Cl (half of it from InF₃ alone) and 0.33 eV (35%) for 4 reactions that form gaseous acetylacetonates. In the first two groups its values mostly lie above the enthalpies. On r²SCAN+rVV10's structures the four shares were 4, 8, 50 and 52% in HSE06-D3(BJ); 11, 10, 39 and 46% in rev-vdW-DF2; 43, 42, 41 and 53% in RPBE; 4, 5, 35 and 24% in ωB97M-V.", "Energies are electronic ones, extrapolated to no smearing, with no zero-point, thermal or entropy terms and no spin–orbit coupling. They hold for this slab and coverage, and the slab's size wasn't varied for this case."], "doubts": ["Some of these results are doubtful; see the notes after them."], "reacting_bonds": {"site_and_mechanism": "Si goes to a terminal F of the same Si atom", "bonds_to_form": ["C143–Si85", "Si142–F133"], "bonds_to_break": ["Si142–C143"], "bonds_free_to_break_or_stay": ["F133–Si85"]}, "outcome": "One saddle was found on the path.", "values": [{"quantity": "barrier", "definition": "The energy of the saddle less that of the adsorbed complex. The path itself starts 0.12 eV above the latter, and no barrier between those two was calculated.", "eV": {"r²SCAN+rVV10": 3.46, "CCSD(T) on a cluster": 3.62, "HSE06-D3(BJ)": 3.52, "rev-vdW-DF2": 3.32, "RPBE": 3.91, "ωB97M-V": 3.44}, "agreement": "The slab's 4 methods with dispersion span 0.20 eV, or 6% of r²SCAN+rVV10's value.", "zero_point_term_to_add_eV": {"r²SCAN+rVV10": -0.04}}, {"quantity": "saddle's energy from the gas", "definition": "The energy of the saddle less that of the reactants apart. It's negative where the saddle lies below the gas's level.", "eV": {"r²SCAN+rVV10": 3.09, "CCSD(T) on a cluster": 3.21, "HSE06-D3(BJ)": 3.09, "rev-vdW-DF2": 3.01, "RPBE": 4.18, "ωB97M-V": 3.03}, "agreement": "The slab's 4 methods with dispersion agree on the sign, and span 0.08 eV, or 3% of r²SCAN+rVV10's value. RPBE, without dispersion, has the same sign as r²SCAN+rVV10."}, {"quantity": "reverse barrier", "definition": "The energy of the saddle less that of the path's end.", "eV": {"r²SCAN+rVV10": 3.59, "CCSD(T) on a cluster": 3.75, "HSE06-D3(BJ)": 3.66, "rev-vdW-DF2": 3.45, "RPBE": 3.74, "ωB97M-V": 3.6}, "agreement": "The slab's 4 methods with dispersion span 0.21 eV, or 6% of r²SCAN+rVV10's value.", "zero_point_term_to_add_eV": {"r²SCAN+rVV10": -0.05}}, {"quantity": "largest rise", "definition": "Each method's own largest rise from one state to a later one, between the reactants and the products, among the states that it calculated. In r²SCAN+rVV10 it's from the adsorbed complex to the saddle.", "eV": {"r²SCAN+rVV10": 3.46, "CCSD(T) on a cluster": 3.62, "HSE06-D3(BJ)": 3.52, "rev-vdW-DF2": 3.32, "RPBE": 4.18, "ωB97M-V": 3.44}, "agreement": "The slab's 4 methods with dispersion span 0.20 eV, or 6% of r²SCAN+rVV10's value.", "zero_point_term_to_add_eV": {"r²SCAN+rVV10": -0.04}}, {"quantity": "adsorption energy", "definition": "The energy of the adsorbed complex less that of the reactants apart. It's negative where the gas binds, before it reacts. Only places near the reacting sites were searched.", "eV": {"r²SCAN+rVV10": -0.37, "CCSD(T) on a cluster": -0.4, "HSE06-D3(BJ)": -0.43, "rev-vdW-DF2": -0.31, "RPBE": 0.27, "ωB97M-V": -0.4}, "agreement": "The slab's 4 methods with dispersion agree on the sign, and span 0.12 eV, or 32% of r²SCAN+rVV10's value. RPBE, without dispersion, has the opposite sign to r²SCAN+rVV10."}, {"quantity": "reaction energy", "definition": "The energy of the products apart less that of the reactants apart. It's negative where the step releases energy. The surface after was relaxed from this path's end, and may not be in its lowest form.", "eV": {"r²SCAN+rVV10": 0.09, "CCSD(T) on a cluster": 0.07, "HSE06-D3(BJ)": 0.03, "rev-vdW-DF2": 0.05, "RPBE": 0.2, "ωB97M-V": 0.04}, "agreement": "The slab's 4 methods with dispersion agree on the sign, and span 0.06 eV. RPBE, without dispersion, has the same sign as r²SCAN+rVV10."}, {"quantity": "reaction energy before anything leaves", "definition": "The energy of the path's end less that of the reactants apart.", "eV": {"r²SCAN+rVV10": -0.5, "CCSD(T) on a cluster": -0.54, "HSE06-D3(BJ)": -0.57, "rev-vdW-DF2": -0.44, "RPBE": 0.44, "ωB97M-V": -0.57}, "agreement": "The slab's 4 methods with dispersion agree on the sign, and span 0.13 eV, or 26% of r²SCAN+rVV10's value. RPBE, without dispersion, has the opposite sign to r²SCAN+rVV10."}, {"quantity": "desorption energy of what leaves", "definition": "The energy of the products apart less that of the path's end. It includes the surface's relaxation afterwards, and no barrier to it was searched for.", "eV": {"r²SCAN+rVV10": 0.59, "CCSD(T) on a cluster": 0.61, "HSE06-D3(BJ)": 0.6, "rev-vdW-DF2": 0.49, "RPBE": -0.25, "ωB97M-V": 0.61}, "agreement": "The slab's 4 methods with dispersion agree on the sign, and span 0.12 eV, or 20% of r²SCAN+rVV10's value. RPBE, without dispersion, has the opposite sign to r²SCAN+rVV10."}], "rate_constants": {"about": "log₁₀ of rates in s⁻¹ over one saddle at one site, by harmonic transition-state theory. Each takes its method's energies, and r²SCAN+rVV10's quantum vibrations of the atoms that the zero-point terms cover, with those under 50 cm⁻¹ raised to that. The spread is that of the methods with dispersion. It isn't the whole error, since tunnelling, other paths, anharmonic motion and the other atoms' entropy are left out. None is given where a barrier is too low for the theory, or from a molecule that the method binds by under 3kT. They haven't been checked against measurements, and aren't rates of growth or etching.", "tables": [{"of": "From the adsorbed complex over the saddle. The molecule can desorb instead, so this doesn't rank gases by how readily they react.", "rates": [{"celsius": 150, "log10_per_second": {"r²SCAN+rVV10": -28.4, "CCSD(T) on a cluster": -30.3, "HSE06-D3(BJ)": -29.0, "rev-vdW-DF2": -26.7, "RPBE": null, "ωB97M-V": -28.1}, "spread_in_decades": 3.6}, {"celsius": 250, "log10_per_second": {"r²SCAN+rVV10": -20.6, "CCSD(T) on a cluster": -22.1, "HSE06-D3(BJ)": -21.1, "rev-vdW-DF2": -19.2, "RPBE": null, "ωB97M-V": -20.4}, "spread_in_decades": 2.9}, {"celsius": 350, "log10_per_second": {"r²SCAN+rVV10": -15.3, "CCSD(T) on a cluster": -16.5, "HSE06-D3(BJ)": -15.7, "rev-vdW-DF2": -14.1, "RPBE": null, "ωB97M-V": -15.1}, "spread_in_decades": 2.4}]}, {"of": "Backwards from the path's end over the saddle. The molecule can desorb instead, so this doesn't rank gases by how readily they react.", "rates": [{"celsius": 150, "log10_per_second": {"r²SCAN+rVV10": -29.7, "CCSD(T) on a cluster": -31.6, "HSE06-D3(BJ)": -30.5, "rev-vdW-DF2": -28.0, "RPBE": null, "ωB97M-V": -29.8}, "spread_in_decades": 3.6}, {"celsius": 250, "log10_per_second": {"r²SCAN+rVV10": -21.6, "CCSD(T) on a cluster": -23.1, "HSE06-D3(BJ)": -22.3, "rev-vdW-DF2": -20.3, "RPBE": null, "ωB97M-V": -21.7}, "spread_in_decades": 2.8}, {"celsius": 350, "log10_per_second": {"r²SCAN+rVV10": -16.1, "CCSD(T) on a cluster": -17.4, "HSE06-D3(BJ)": -16.7, "rev-vdW-DF2": -15.0, "RPBE": null, "ωB97M-V": -16.2}, "spread_in_decades": 2.4}]}]}, "states": {"about": "All of these are r²SCAN+rVV10's, unless a key names another method. An atom's number is its place in the cell, and a bonded neighbour is any atom within about 1.3 times the sum of the covalent radii, which at a saddle can be a mere contact. Energies count from the surface before the step, with any arriving gas far away. An imaginary wavenumber is from DFT's curvature along a direction that the optimiser's model gave, so its size is a lower limit. Stiff vibrations are the harmonic ones above 1300 cm⁻¹, of the atoms around the reacting bonds alone. A slab's gap and edges are those of the whole thin slab at its k-points, surface states and underside included, so they aren't the material's own. Where a molecule has no bound empty level, its LUMO is a state of its box. The dipole is the whole cell's, and is positive where its positive end is on top.", "in_order": [{"state": "the surface before the step", "is": "a minimum", "lengths_Å": {"F133–Si85": 1.59}, "bonded_neighbours_Å": {"Si85": "F133 1.59, N99 1.69, N94 1.71, N79 1.72", "F133": "Si85 1.59"}, "bader_charges_e": {"Si85": 3.27, "F133": -0.88}, "gap_eV": {"r²SCAN+rVV10": 4.66, "HSE06-D3(BJ)": 5.05}, "band_edges_from_the_vacuum_eV": {"r²SCAN+rVV10": {"highest_filled": -6.26, "lowest_empty": -1.6}, "HSE06-D3(BJ)": {"highest_filled": -6.92, "lowest_empty": -1.87}}, "dipole_e_Å": -0.94}, {"state": "the arriving gas", "is": "a molecule of SiC₄H₁₂", "lengths_Å": {"Si142–C143": 1.87}, "stiff_vibrations_per_cm": [1454, 1456, 3019, 3096, 3097], "bonded_neighbours_Å": {"Si142": "C151 1.87, C155 1.87, C143 1.87, C147 1.87", "C143": "H144 1.09, H146 1.09, H145 1.09, Si142 1.87"}, "bader_charges_e": {"Si142": 2.94, "C143": -0.72}, "homo_lumo_gap_eV": {"r²SCAN+rVV10": 7.08, "HSE06-D3(BJ)": 7.36}}, {"state": "the adsorbed complex", "is": "a minimum off the path, the lowest that was found with the gas whole, which may lie at another site", "energy_eV": -0.37, "lengths_Å": {"Si142–C143": 1.88, "H146–F138": 2.5, "H144–H124": 2.21}, "stiff_vibrations_per_cm": [1453, 1466, 3014, 3089, 3109], "bonded_neighbours_Å": {"H124": "N100 1.01", "F138": "Si90 1.59", "Si142": "C151 1.87, C155 1.87, C147 1.87, C143 1.88", "C143": "H145 1.09, H146 1.09, H144 1.09, Si142 1.88", "H144": "C143 1.09", "H146": "C143 1.09"}, "bader_charges_e": {"H124": 0.43, "F138": -0.89, "Si142": 2.94, "C143": -0.72, "H144": -0.03, "H146": 0.01, "sum over the atoms from the gas": 0.03}, "gap_eV": {"r²SCAN+rVV10": 4.66, "HSE06-D3(BJ)": 5.05}, "dipole_e_Å": -0.88}, {"state": "the path's start", "is": "a minimum", "energy_eV": -0.25, "lengths_Å": {"C143–Si85": 3.84, "Si142–F133": 3.36, "Si142–C143": 1.89, "F133–Si85": 1.59}}, {"state": "the saddle", "is": "a saddle", "energy_eV": 3.09, "lengths_Å": {"C143–Si85": 1.96, "Si142–F133": 2.22, "Si142–C143": 2.3, "F133–Si85": 2.0}, "angles_deg": {"Si142–C143–Si85": 112, "F133–Si85–C143": 71, "C143–Si142–F133": 61, "Si85–F133–Si142": 114}, "imaginary_wavenumber_per_cm": 212, "stiff_vibrations_per_cm": [1447, 1489, 2877, 3040, 3090], "bonded_neighbours_Å": {"Si85": "N99 1.74, N94 1.76, N79 1.80, C143 1.96, F133 2.00", "F133": "Si85 2.00, Si142 2.22", "Si142": "C155 1.85, C151 1.85, C147 1.87, C143 2.30, H146 1.90, F133 2.22", "C143": "H144 1.09, H145 1.10, H146 1.11, Si85 1.96, Si142 2.30"}, "bader_charges_e": {"Si85": 3.18, "F133": -0.87, "Si142": 2.89, "C143": -0.67}, "gap_eV": {"r²SCAN+rVV10": 4.55, "HSE06-D3(BJ)": 5.05}, "dipole_e_Å": -0.05, "other_bonds_since_the_reactants": "Si142–H146 formed"}, {"state": "the path's end", "is": "a minimum", "energy_eV": -0.5, "lengths_Å": {"C143–Si85": 1.85, "Si142–F133": 1.64, "Si142–C143": 4.02, "F133–Si85": 4.3}, "stiff_vibrations_per_cm": [1451, 1465, 3021, 3113, 3172], "bonded_neighbours_Å": {"Si85": "N99 1.71, N94 1.74, N79 1.75, C143 1.85", "F133": "Si142 1.64", "Si142": "F133 1.64, C155 1.85, C147 1.85, C151 1.85", "C143": "H146 1.09, H145 1.09, H144 1.10, Si85 1.85"}, "bader_charges_e": {"Si85": 3.15, "F133": -0.89, "Si142": 3.05, "C143": -0.77}, "gap_eV": {"r²SCAN+rVV10": 4.66, "HSE06-D3(BJ)": 5.05}, "dipole_e_Å": -0.37}, {"state": "the surface after the step", "is": "a minimum", "lengths_Å": {"C143–Si85": 1.86}, "stiff_vibrations_per_cm": [1455, 1466, 3022, 3097, 3133], "bonded_neighbours_Å": {"Si85": "N99 1.71, N94 1.74, N79 1.75, C143 1.86", "C143": "H145 1.09, H146 1.09, H144 1.09, Si85 1.86"}, "bader_charges_e": {"Si85": 3.15, "C143": -0.76}, "gap_eV": {"r²SCAN+rVV10": 4.66, "HSE06-D3(BJ)": 5.04}, "band_edges_from_the_vacuum_eV": {"r²SCAN+rVV10": {"highest_filled": -6.04, "lowest_empty": -1.39}, "HSE06-D3(BJ)": {"highest_filled": -6.69, "lowest_empty": -1.65}}, "dipole_e_Å": -0.76}, {"state": "the leaving gas", "is": "a molecule of SiC₃H₉F", "lengths_Å": {"Si142–F133": 1.61}, "bonded_neighbours_Å": {"F133": "Si142 1.61", "Si142": "F133 1.61, C155 1.86, C151 1.86, C147 1.86"}, "bader_charges_e": {"F133": -0.88, "Si142": 3.06}, "homo_lumo_gap_eV": {"r²SCAN+rVV10": 7.31, "HSE06-D3(BJ)": 7.63}}]}, "structures": {"about": "Positions in Å of the reacting groups and the atoms that hold them, with the vacuum along +z. The minima and saddles are r²SCAN+rVV10's. The slab is periodic in its plane, so two bonded atoms may be printed a cell apart.", "the path's start": "N79 2.00 1.40 11.53; Si85 1.55 2.22 12.97; N94 2.19 3.80 13.13; N99 -0.14 2.35 12.95; F133 2.07 1.39 14.23; Si142 1.62 1.58 17.55; C143 0.16 2.23 16.55; H144 -0.61 2.65 17.20; H145 -0.29 1.45 15.95; H146 0.49 3.04 15.89; C147 1.17 1.60 19.37; H148 0.93 2.61 19.71; H149 0.31 0.97 19.57; H150 2.00 1.24 19.99; C151 3.11 2.67 17.26; H152 3.38 2.70 16.20; H153 2.91 3.70 17.57; H154 3.99 2.33 17.82; C155 2.03 -0.19 17.07; H156 1.15 -0.83 17.11; H157 2.42 -0.23 16.05; H158 2.79 -0.61 17.74", "the saddle": "N79 1.94 1.38 11.64; Si85 1.49 2.13 13.21; N94 2.22 3.73 13.22; N99 -0.17 2.49 12.85; F133 3.02 1.24 14.13; Si142 2.77 1.10 16.34; C143 0.96 1.67 15.04; H144 -0.03 1.86 15.45; H145 1.14 0.59 15.15; H146 1.62 2.40 15.56; C147 1.74 1.15 17.90; H148 1.33 2.15 18.10; H149 0.90 0.46 17.86; H150 2.36 0.87 18.75; C151 4.06 2.42 16.44; H152 4.95 2.18 15.85; H153 3.70 3.40 16.11; H154 4.36 2.52 17.49; C155 3.37 -0.64 16.17; H156 2.58 -1.36 15.95; H157 4.15 -0.74 15.42; H158 3.79 -0.93 17.14", "the path's end": "N79 1.97 1.38 11.57; Si85 1.51 2.18 13.06; N94 2.19 3.79 13.12; N99 -0.18 2.41 12.92; F133 4.60 -0.13 14.95; Si142 4.95 -0.28 16.54; C143 1.80 1.38 14.70; H144 1.49 2.13 15.43; H145 1.17 0.49 14.83; H146 2.83 1.12 14.91; C147 3.57 -1.27 17.27; H148 2.61 -0.77 17.14; H149 3.50 -2.25 16.79; H150 3.72 -1.43 18.34; C151 5.02 1.45 17.20; H152 5.76 2.04 16.65; H153 4.06 1.94 17.12; H154 5.31 1.45 18.26; C155 6.58 -1.16 16.62; H156 6.53 -2.14 16.14; H157 7.37 -0.58 16.14; H158 6.88 -1.32 17.66"}, "notes_on_the_results": {"doubts": ["The crystal's own narrow channels run straight through the slab, to its held back. Its lowest empty level lies at its back.", "Another proposed path, which might be lower, came to nothing in DFT. It reacted in another way first."]}, "run_times": ["search for a molecule's low forms with the learned potential OrbMol-v2, 2 runs (14 to 17 atoms): 22 to 34 s each on 8 vCPUs (AMD EPYC).", "search for the step's paths with the learned potential PET-MAD and D3(BJ) (158 atoms): 10,751 s on 16 vCPUs (AMD EPYC).", "r²SCAN+rVV10 relaxation, with the learned potential PET-MAD choosing the steps, 7 runs (141 to 158 atoms): 49 to 91 s each on 16 vCPUs (AMD EPYC, Intel Xeon).", "r²SCAN+rVV10 single point, with a search for lower electronic states, 10 runs (141 to 158 atoms): 61 to 220 s each on 16 vCPUs (AMD EPYC, Intel Xeon).", "r²SCAN+rVV10 relaxation of a molecule in the DFT code, with the learned potential PET-MAD choosing the steps, 3 runs (14 to 17 atoms): 24 to 29 s each on 8 vCPUs (AMD EPYC).", "r²SCAN+rVV10 single point of a molecule in the DFT code, with a search for lower electronic states, 5 runs (14 to 17 atoms): 28 to 65 s each on 8 vCPUs (AMD EPYC).", "r²SCAN+rVV10 search for saddles and their ends in the DFT code, with the learned potential PET-MAD choosing the steps (158 atoms): 2,428 s on 16 vCPUs (AMD EPYC).", "rev-vdW-DF2 single point of a molecule in the DFT code, with a search for lower electronic states, 4 runs (14 to 17 atoms): 20 to 42 s each on 8 vCPUs (AMD EPYC).", "RPBE single point of a molecule in the DFT code, with a search for lower electronic states, 4 runs (14 to 17 atoms): 11 to 25 s each on 8 vCPUs (AMD EPYC).", "HSE06-D3(BJ) single point of a molecule in the DFT code, with a search for lower electronic states, 3 runs (14 to 17 atoms): 28 to 38 s each on 8 vCPUs (AMD EPYC).", "ωB97M-V single point of a molecule in the DFT code, with a search for lower electronic states, 2 runs (14 to 17 atoms): 71 to 81 s each on 8 vCPUs (AMD EPYC).", "rev-vdW-DF2 single point, with a search for lower electronic states, 2 runs (141 to 144 atoms): 42 to 67 s each on 16 vCPUs (AMD EPYC).", "RPBE single point, with a search for lower electronic states, 2 runs (141 to 144 atoms): 34 to 44 s each on 16 vCPUs (AMD EPYC).", "HSE06-D3(BJ) single point, with a search for lower electronic states, 2 runs (141 to 144 atoms): 15 to 18 s each on one H200.", "ωB97M-V single point, with a search for lower electronic states, 2 runs (141 to 144 atoms): 27 to 32 s each on one H200.", "rev-vdW-DF2 single points on 4 structures in the DFT code, with a search for lower electronic states (158 atoms): 202 s on 16 vCPUs (AMD EPYC).", "RPBE single points on 4 structures in the DFT code, with a search for lower electronic states (158 atoms): 161 s on 16 vCPUs (AMD EPYC).", "HSE06-D3(BJ) single points on 4 structures in the DFT code, with a search for lower electronic states (158 atoms): 69 s on one H200.", "ωB97M-V single points on 4 structures in the DFT code, with a search for lower electronic states (158 atoms): 108 s on one H200.", "r²SCAN+rVV10 force constants by finite differences in the DFT code, 5 runs (141 to 158 atoms): 413 to 1,109 s each on 16 vCPUs (AMD EPYC, Intel Xeon).", "r²SCAN+rVV10 force constants by finite differences in the DFT code, 2 runs (14 to 17 atoms): 199 to 214 s each on 8 vCPUs (AMD EPYC).", "search for bound states with the learned potential PET-MAD and D3(BJ) (158 atoms): 451 s on 16 vCPUs (Intel Xeon).", "search for low forms with the learned potential PET-MAD and D3(BJ) (144 atoms): 2,230 s on 16 vCPUs (AMD EPYC).", "r²SCAN+rVV10 relaxation of a molecule in the DFT code, with the learned potential OrbMol-v2 choosing the steps, 2 runs (14 to 17 atoms): 19 to 21 s each on 16 vCPUs (AMD EPYC).", "HSE06-D3(BJ) single point of a molecule in the DFT code, with a search for lower electronic states (17 atoms): 10 s on one H200.", "ωB97M-V single point of a molecule in the DFT code, with a search for lower electronic states, 2 runs (14 to 17 atoms): 18 s each on one H200.", "a run of the DFT code that needed more memory (14 atoms): 55 s on 8 vCPUs (AMD EPYC).", "single points of a molecule or a capped cluster in HSE06-D3(BJ), ωB97M-V, r²SCAN+rVV10, in a triple-zeta basis, in the DFT code, 7 runs (11 to 28 atoms): 5 to 28 s each on 8 vCPUs (AMD EPYC, Intel Xeon).", "CCSD(T) of a molecule or a capped cluster in a triple-zeta basis, with MP2 in a quadruple-zeta one, in the DFT code, 4 runs (11 to 17 atoms): 26 to 79 s each on 8 vCPUs (AMD EPYC, Intel Xeon).", "CCSD(T) of a molecule or a capped cluster in a triple-zeta basis, with MP2 in a quadruple-zeta one, in the DFT code, 3 runs (28 atoms): 90 to 113 s each on 32 vCPUs (AMD EPYC, Intel Xeon)."]}